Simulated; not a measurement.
{"formula": "La2Ni3AuSn4", "space_group": "P-4m2", "property": "Mössbauer parameters", "of": {"nucleus": "197Au"}, "method": {"name": "r²SCAN", "program": "dft", "known_error": "Those of linear gold(I) were 11 to 38% too small, and those of square-planar gold(III) up to 1.9 mm/s off, most of all where the measured one is near zero."}, "notes": ["Spin–orbit coupling is left out, which can move the gradients at and beside Au and Sn. In our tests it moved some heavy elements' by next to nothing, and Bi's in Bi₂Se₃ by over half.", "The line was fitted to shifts from −1.47 to +2.45 mm/s, so one outside that range may be further off."], "values": {"sites": {"Au": {"isomer_shift_mm_per_s": null, "quadrupole_splitting_mm_per_s": -0.67, "Vzz_1e21_V_per_m2": -6.36, "asymmetry": 0, "Vzz_axis": "along c"}}}, "structure": {"cell": {"a": 4.509, "c": 10.424}, "sites": [["La", "2g", 0, 0.5, 0.2475], ["Ni", "1a", 0, 0, 0], ["Ni", "2g", 0, 0.5, 0.6193], ["Au", "1b", 0.5, 0.5, 0], ["Sn", "1c", 0.5, 0.5, 0.5], ["Sn", "1d", 0, 0, 0.5], ["Sn", "2g", 0, 0.5, 0.8598]], "relaxed_in": "r²SCAN", "starting_structure": "a calculated one from the Alexandria database"}, "ground_state": {"method": "r²SCAN", "program": "dft", "energy_above_hull_meV_per_atom": 23, "magnetic_order": "none"}, "notes_on_the_results": {"notes": ["The parameters are for atoms at rest. Velocities are for the γ ray of 77.3 keV. The splitting has the sign of eQVzz, for the ground level's tabulated quadrupole moment Q of +547 mb (Stone, IAEA, INDC(NDS)-0833, 2021).", "At Au the isomer shift comes out as +2.90 mm/s.", "By Löwdin's projections in the DFT code, Au's d orbitals hold 9.60 electrons, and dxy + dx²−y² − (dxz + dyz)/2 − dz² is +0.02, with z along the axis of Vzz. These counts move charge from anions to cations, so they compare only between sites with like neighbours, and to about 0.03 electron. A positive imbalance makes Vzz more positive, but uneven p orbitals, which aren't counted, often outweigh it.", "The isomer shift is against a source in Pt, from the density at the nucleus by a straight line that is fitted to the measured shifts of 12 sites. It misses those by nearly a fifth of their range, so the shift isn't given as a value."]}, "run_times": {"this_property": ["r²SCAN single point with electric field gradients (10 atoms, 1,960 k-points): 2.5 min on 4 vCPUs (Intel Xeon).", "r²SCAN single point with electric field gradients on a coarser k-mesh as a check (10 atoms, 864 k-points): 92 s on 4 vCPUs (Intel Xeon).", "r²SCAN single point (10 atoms, 432 k-points): 57 s on 4 vCPUs (AMD EPYC).", "Together these used 20 vCPU-minutes."]}}